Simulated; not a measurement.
{"formula": "Ti2AlN", "space_group": "R3m", "property": "surface energy and work function", "of": {"face": "(0 1 -1 2)", "terminations": ["Al, with Ti at 0.29 Å beneath it as cut", "Ti, with N at 0.55 Å, Ti at 1.10 Å and Al at 1.38 Å beneath it as cut"]}, "method": {"name": "r²SCAN on a slab", "program": "dft", "known_error": "In our r²SCAN tests, work functions were 0.2 eV too low on average and up to 0.7 (37 faces of 16 crystals), and five elements' mean surface energies within 21% of measurement; compounds' are untested."}, "notes": ["The surface stress is rough: in our test on one face of a metal, it went from 0.8 to 1.9 N/m with the mesh and the thickness.", "The slab's two sides differ, so its energy and stress are their means, and any pair of numbers is in the order of the terminations.", "The slab is bare and stoichiometric. A learned potential (PET-OMat) chose its cut and starting positions, from which r²SCAN relaxed it, with its middle held. A reconstruction may have been missed, and no other thickness was tried."], "caution": "The crystal's structure or ground state is in some doubt; see the notes after the results.", "values": {"mean_surface_energy_J_per_m2": 1.92, "work_function_eV": [4.05, 3.37], "mean_tensile_surface_stress_averaged_over_directions_N_per_m": 0.8, "outer_atoms_move_out_from_slab_middle_A": [{"Al": -0.28}, {"Ti": -0.22}]}, "structure": {"cell": {"a": 2.968, "c": 20.575}, "sites": [["Ti", "3a", 0, 0, 0], ["Ti", "3a", 0, 0, 0.2196], ["Al", "3a", 0, 0, 0.4425], ["N", "3a", 0, 0, 0.6105]], "relaxed_in": "r²SCAN", "starting_structure": "a calculated one from the Alexandria database", "slab": {"atoms": 24, "thickness_A": 15.0, "surface_cell": {"a": 2.97, "b": 7.07, "gamma": 90.0}}}, "ground_state": {"method": "r²SCAN", "program": "dft", "energy_above_hull_meV_per_atom": 25, "magnetic_order": "none"}, "notes_on_the_results": {"notes": ["The cut breaks 28.6 Ti–Ti (2.90 to 2.97 Å), 9.5 Al–Al (2.97 Å), 9.5 Ti–Al (2.82 to 2.85 Å) and 9.5 Ti–N (2.07 to 2.08 Å) bonds per nm², for the two new faces together.", "The remaining notes are on the crystal's structure and ground state.", "The crystal lies 25 meV per atom above another structure of this formula, one from the Materials Project in space group P6_3/mmc."]}, "run_times": {"this_property": ["The learned potential PET-OMat, first guess at the structure, which DFT may not use (4 atoms): 9 s on 4 vCPUs (AMD EPYC).", "The learned potential PET-OMat, screening and relaxations of candidate slabs, 4 runs (at most 112 atoms): from 31 s (1 face) to 2.1 min (13 faces) on 16 vCPUs, summing to 4.1 min.", "r²SCAN relaxation in a fixed cell, 3 runs (24 atoms, 78 k-points, cell with vacuum): from 52 s (5 steps) to 80 s (4 steps) on 16 vCPUs (AMD EPYC), summing to 3.4 min.", "r²SCAN relaxation in a fixed cell, 2 runs (8 atoms, 169 k-points, cell with vacuum, 4 steps): 13 s each on 4 vCPUs (AMD EPYC).", "r²SCAN single point, 3 runs (24 atoms, 152 k-points, cell with vacuum): 53 to 98 s each on 16 vCPUs (AMD EPYC), summing to 3.8 min.", "r²SCAN single point, 5 runs: from 22 s (8 atoms, 361 k-points, cell with vacuum) to 77 s (4 atoms, 3,952 k-points) on 4 vCPUs (AMD EPYC), summing to 4.0 min.", "Together these used 3.3 vCPU-hours.", "These runs were for 5 cuts of its faces together."]}}